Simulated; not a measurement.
{"property": "core-level binding energies and their shifts (XPS)", "surface": "bare anatase TiO₂(101)", "species": "ZrCl4 (zirconium tetrachloride), adsorbed whole. Its Zr is bonded to 3 O of the surface; 3 of its Cl are each bonded to 1 Ti of the surface.", "structure_from": "r²SCAN+rVV10 in our DFT code relaxed it, after a search with a learned potential. It's the lowest structure found in which the adsorbate stays whole, and its reactions, which may lead lower, weren't searched for. In that functional it lies at -2.67 eV from the clean slab and the free adsorbate.", "series": ["Core levels after adsorption of compounds of Zr on bare anatase TiO₂(101), changing the ligands", "Core levels after adsorption of the compounds MCl4 on bare anatase TiO₂(101), changing the central atom M", "Core levels after adsorption of ZrCl4 on bare oxides, changing the oxide", "Core levels after adsorption of ZrCl4 on bare TiO₂ and SrTiO₃, changing the form and face"], "slab": "The slab was cut from the bulk crystal, with 4 corrugated layers, of which the lowest is held. Its back is bare and relaxed. Here its cell has 96 O, 48 Ti, Zr and 4 Cl in all, on 1.16 nm², which makes 0.86 of the added species per nm².", "definition": "A binding energy is the energy that takes one electron out of that atom's core shell, with the other electrons relaxed and the nuclei held, as in the main line of an X-ray photoelectron spectrum (XPS). It counts from the clean face's vacuum level, with the substrate's own lines held where they are on the clean face, as spectra are aligned in practice. A measured spectrum counts from the sample's Fermi level, and so lies several eV lower, so it's the distances between the lines here, the substrate's included, that compare with one. A shift is this line less the other, so that a positive one is a higher binding energy. Its initial-state part is the change in the depth of the shell's Kohn–Sham level without a hole, and its final-state part is the rest, which is negative where the hole is better screened. Satellites, multiplets and vibrations are left out.", "method": "Plane-wave PAW DFT in VASP 6.6.1, in r²SCAN, HSE06 and PBEsol, all on that one structure, with a cutoff of 450 eV, real-space projectors, Gaussian smearing of 0.05 eV, the Γ point, and the Coulomb kernel cut off across the vacuum. The PAW files are O, Ti_sv, Zr_sv and Cl_GW. Each energy is the difference of two self-consistent total energies, with and without the hole (ΔSCF). The hole is spherical and has no spin, and the rest of the core is frozen. The runs have no spin. The electron leaves the slab. Our own classical correction turns the thin slab, with a hole in every cell, into a thick solid with one hole. It treats the hole as a charge in a layered dielectric (after Komsa and Pasquarello, Phys. Rev. Lett. 110, 095505, 2013), whose permittivity is the slab's own answer to a field in r²SCAN. With a hole the bands' fillings are held, with few or no empty bands, so VASP's warnings of too few bands and of their order are expected. The energy is minimised until a step gains under 3 meV, or for at most 16 steps (twice, if those still gain over 30), in PBEsol from the ground state's orbitals, and then in each other functional from the last one's. That aims at the state which grows out of the ground state, though where the hole pulls an empty level down, electrons can drift into it. Charges are Bader's, from critic2, and count the hole's own. They're only a rough guide to a shift, since a hole makes its atom's basin swell, and the border between two atoms of one element moves easily. So a species' gain of Bader electrons overstates what the hole draws from the slab, most of all where its atom is bonded to the surface. A bond here is a distance within about 0.4 Å of the sum of two covalent radii.", "scale": "The calculation gives only differences, so each functional is made to match one measured line of each element, which no shift depends on: Zr 3d5/2 at 178.8 eV from the Fermi level in zirconium (as given by the X-Ray Data Booklet), with HSE06 made to match r²SCAN on ZrCl4 gas instead; Cl 2p3/2 at 207.39 eV in HCl gas (as given by Beach, 1985); O 1s at 539.9 eV in H2O gas (as given by Ozaki et al., 2016); Ti 2p3/2 at 453.8 eV from the Fermi level in titanium (as given by the X-Ray Data Booklet), with HSE06 made to match r²SCAN on TiCl4 gas instead. ", "known_errors": "Our lab check was on OH, water and small molecules on oxides, half of them on TiO₂. r²SCAN missed 14 measured shifts between two lines of one element in one sample by 0.30 eV on average, or 11% of their mean size (HSE06 by 0.31 eV and PBEsol by 0.29 eV), and by 1.1 at most, and had the right sign in 14 of the 14 of 0.2 eV or more. It missed 4 distances between lines of unlike elements by 0.34 eV on average, or 0.16% (HSE06 by 0.26 eV and PBEsol by 0.53 eV), and by 0.5 at most. That met our own marks. It had no case like this one, with such a species on this sort of substrate, so these values' errors may be larger. A transition metal's own line in a compound is less sure: r²SCAN missed 6 measured shifts of Ti, Cr, Fe and Co between gases by 0.45 eV on average, or 18% (HSE06 by 0.30 eV). The scale of Zr and Ti is set in a metallic crystal, and carries over to other materials less well. On such scales r²SCAN's binding energies of gases were off from measurements by -0.1 to +0.1 eV for Sn, -1.2 to -0.3 eV for Ti, -1.1 to -0.3 eV for Cr, +0.3 to +0.4 eV for Fe and +0.2 to +0.9 eV for Co (at most 0.3%), and no other element was tested. A distance between such a line and another element's has that error too, and shifts between like compounds should be surer. On the molecules by which we chose the PAW files, r²SCAN's shifts differed on average from those of all-electron PySCF, whose whole core relaxes, by 0.05 eV for Zr (2%; 4 molecules; 0.05 eV in the final-state part alone), 0.09 eV for Cl (3%; 7 molecules; 0.03 eV in the final-state part alone), 0.03 eV for O (2%; 8 molecules; 0.05 eV in the final-state part alone) and 0.09 eV for Ti (3%; 3 molecules; 0.10 eV in the final-state part alone). In tests on a few insulators and semiconductors, a line moved by 0.03 eV on average and 0.16 at most with the holes twice as far apart, at the same coverage (21 holes, in PBEsol); by 0.03 eV on average and 0.10 at most with a thicker slab (9 holes, in PBEsol); by 0.01 eV on average and 0.08 at most with a finer k-mesh (15 holes, in PBEsol); by 0.03 eV on average and 0.13 at most with a cutoff of 600 eV and exact projectors (9 holes, in r²SCAN). Between our thin slabs of one compound, the distance of the substrate's own lines from each other varies by up to about 0.4 eV (0.7 in SrTiO₃). No shift of a surface species from a free molecule was checked against measurements, and such a one also has the error of the face's vacuum level. The lines are for this coverage, and include the field of the species in the other cells. In three PBEsol tests outside metals, a quarter of the coverage moved a line by 0.14 to 0.37 eV, or 14 to 27% of the species' change to the vacuum level. A line also depends on its structure: bonds 0.02 Å shorter moved one molecule's Hf 4f by 0.22 eV.", "substrate": {"about": "Its own lines are of a hole on one atom near the clean slab's middle, which is only 6 Å under its outermost atoms, moved by their initial-state shifts to the mean of that element's atoms there.", "binding_energy_eV": {"Ti 2p3/2": {"r²SCAN": 463.4, "HSE06": 463.7, "PBEsol": 462.98}, "O 1s": {"r²SCAN": 535.58, "HSE06": 535.64, "PBEsol": 535.67}}, "electronic_permittivity_in_the_slab's_middle_in_r²SCAN": 5.4, "change_of_the_vacuum_level_from_the_clean_face's_in_r²SCAN_eV": 0.88}, "lines": [{"line": "Zr 3d5/2", "atom": "Zr1", "which_is": "Zr in ZrCl4, bonded to 4 Cl, and to 3 O of the surface", "atoms_like_it_with_itself": 1, "bond_lengths_ang": {"Cl": [2.35, 2.58, 2.58, 2.59], "surface O": [2.09, 2.09, 2.79]}, "height_over_the_clean_face's_outermost_heavy_atom_ang": 1.4, "binding_energy_eV": {"r²SCAN": 187.64, "HSE06": 187.7, "PBEsol": 187.22}, "shifts": [{"from": "free ZrCl4's Zr bonded to 4 Cl", "eV": {"r²SCAN": -1.71, "HSE06": -1.66, "PBEsol": -1.74}, "initial-state_part_in_r²SCAN_eV": -0.27, "final-state_part_in_r²SCAN_eV": -1.44}], "in_r²SCAN": {"bader_charge_without_and_with_the_hole_e": [2.5, 2.46], "species'_gain_of_bader_electrons_with_the_hole": 0.45, "correction_for_the_hole's_images_already_included_eV": 3.46}}, {"line": "Cl 2p3/2", "atom": "Cl2", "which_is": "Cl in ZrCl4, bonded to Zr, and to Ti of the surface", "atoms_like_it_with_itself": 3, "bond_lengths_ang": {"Zr": [2.58], "surface Ti": [2.48]}, "height_over_the_clean_face's_outermost_heavy_atom_ang": 1.6, "binding_energy_eV": {"r²SCAN": 203.78, "HSE06": 203.86, "PBEsol": 203.8}, "shifts": [{"from": "free ZrCl4's Cl bonded to Zr", "eV": {"r²SCAN": -2.22, "HSE06": -2.16, "PBEsol": -2.2}, "initial-state_part_in_r²SCAN_eV": -0.74, "final-state_part_in_r²SCAN_eV": -1.48}], "in_r²SCAN": {"bader_charge_without_and_with_the_hole_e": [-0.61, 0.05], "species'_gain_of_bader_electrons_with_the_hole": 0.26, "range_of_the_like_atoms'_initial-state_shifts_from_this_one_eV": [-0.11, 0.0], "correction_for_the_hole's_images_already_included_eV": 3.43}}, {"line": "Cl 2p3/2", "atom": "Cl3", "which_is": "Cl in ZrCl4, bonded to Zr", "atoms_like_it_with_itself": 1, "bond_lengths_ang": {"Zr": [2.35]}, "height_over_the_clean_face's_outermost_heavy_atom_ang": 3.7, "binding_energy_eV": {"r²SCAN": 203.42, "HSE06": 203.47, "PBEsol": 203.49}, "shifts": [{"from": "free ZrCl4's Cl bonded to Zr", "eV": {"r²SCAN": -2.58, "HSE06": -2.55, "PBEsol": -2.52}, "initial-state_part_in_r²SCAN_eV": -1.27, "final-state_part_in_r²SCAN_eV": -1.31}], "in_r²SCAN": {"bader_charge_without_and_with_the_hole_e": [-0.58, 0.1], "species'_gain_of_bader_electrons_with_the_hole": 0.29, "correction_for_the_hole's_images_already_included_eV": 3.72}}, {"line": "O 1s", "atom": "O4", "which_is": "surface O bonded to 3 Ti, and to Zr of the species", "atoms_like_it_with_itself": 1, "bond_lengths_ang": {"Ti": [1.96, 1.96, 2.04], "species Zr": [2.79]}, "height_over_the_clean_face's_outermost_heavy_atom_ang": -0.8, "binding_energy_eV": {"r²SCAN": 535.7, "HSE06": 535.78, "PBEsol": 535.78}, "shifts": [{"from": "the substrate's own line", "eV": {"r²SCAN": 0.12, "HSE06": 0.14, "PBEsol": 0.11}, "initial-state_part_in_r²SCAN_eV": 0.03, "final-state_part_in_r²SCAN_eV": 0.09}], "in_r²SCAN": {"bader_charge_without_and_with_the_hole_e": [-1.22, -0.79], "correction_for_the_hole's_images_already_included_eV": 3.21}}, {"line": "Ti 2p3/2", "atom": "Ti5", "which_is": "surface Ti bonded to 5 O, and to Cl of the species", "atoms_like_it_with_itself": 3, "bond_lengths_ang": {"O": [1.84, 1.93, 1.94, 1.96, 2.01], "species Cl": [2.48]}, "height_over_the_clean_face's_outermost_heavy_atom_ang": -0.8, "doubt": "Its energy was slow to settle, probably as electrons drifted into a level that the hole pulls down. So every functional's value may include some or all of that transfer, and a measured line may be split, or lie higher. ", "binding_energy_eV": {"r²SCAN": 463.39, "HSE06": 463.67, "PBEsol": 462.95}, "shifts": [{"from": "the substrate's own line", "eV": {"r²SCAN": -0.01, "HSE06": -0.02, "PBEsol": -0.03}, "initial-state_part_in_r²SCAN_eV": 0.0, "final-state_part_in_r²SCAN_eV": -0.01}], "in_r²SCAN": {"bader_charge_without_and_with_the_hole_e": [2.28, 2.05], "range_of_the_like_atoms'_initial-state_shifts_from_this_one_eV": [-0.15, 0.0], "correction_for_the_hole's_images_already_included_eV": 3.22}}, {"line": "O 1s", "atom": "O6", "which_is": "surface O bonded to 2 Ti, and to Zr of the species", "atoms_like_it_with_itself": 2, "bond_lengths_ang": {"Ti": [1.92, 2.01], "species Zr": [2.09]}, "height_over_the_clean_face's_outermost_heavy_atom_ang": 0.0, "binding_energy_eV": {"r²SCAN": 535.75, "HSE06": 535.83, "PBEsol": 535.83}, "shifts": [{"from": "the substrate's own line", "eV": {"r²SCAN": 0.17, "HSE06": 0.18, "PBEsol": 0.16}, "initial-state_part_in_r²SCAN_eV": -0.01, "final-state_part_in_r²SCAN_eV": 0.18}], "in_r²SCAN": {"bader_charge_without_and_with_the_hole_e": [-1.2, -0.77], "correction_for_the_hole's_images_already_included_eV": 3.26}}], "agreement_of_the_functionals": {"shifts_whose_sign_they_agree_on": 5, "shifts_whose_sign_they_disagree_on": 0, "other_shifts_within_0.1_eV_of_zero_in_one_or_more": 1, "their_mean_span": "0.04 eV, or 4% of the shifts' mean size"}, "clean_face's_top_atoms'_binding_energies_in_r²SCAN_eV": ["O bonded to 2 Ti, 0.0 Å deep: 535.58", "Ti bonded to 5 O, 0.9 Å deep: 463.26", "O bonded to 3 Ti, 0.6 Å deep: 535.92", "Ti bonded to 6 O, 1.4 Å deep: 463.46", "O bonded to 3 Ti, 1.4 Å deep: 535.66", "O bonded to 3 Ti, 2.4 Å deep: 536.18"], "structure": {"about": "In Å, with z along the outward normal. The atoms with lines are numbered, and the rest of the species and the slab's nearest atoms follow.", "cell_ang": [[11.325, 0.0, 0.0], [0.0, 10.247, 0.0], [0.0, 0.0, 27.0]], "atoms": ["Zr1 0.00 0.00 0.00", "Cl2 1.72 -1.91 0.27", "Cl3 0.00 0.20 2.34", "O4 0.00 -1.77 -2.16", "Ti5 1.93 -1.43 -2.16", "O6 -1.54 0.37 -1.36", "Cl -1.72 -1.91 0.27", "Cl 0.00 2.58 0.18", "O 2.01 -0.37 -3.66", "Ti -1.86 1.50 -2.88", "O 3.80 -1.86 -2.03", "O 1.89 -3.26 -2.79", "Ti -1.93 -1.43 -2.16", "O 1.54 0.37 -1.36", "Ti 0.00 -3.70 -2.79", "O -2.01 -0.37 -3.66", "O -1.90 -3.26 -2.79", "Ti 0.00 3.79 -2.05", "O 0.00 1.94 -2.95", "O -3.77 1.80 -2.73", "Ti 1.86 1.50 -2.88", "Ti 3.80 -3.71 -2.79", "O 0.00 -3.29 -4.81", "O 1.91 3.31 -2.08", "O -1.91 3.31 -2.08", "O -3.81 -1.86 -2.03", "O 0.00 -4.79 -1.33"]}, "run_times": ["the ground state of a slab in VASP, in PBEsol and then r²SCAN and then HSE06, with its answer to a field (149 atoms): 3,175 s on 16 vCPUs (Intel Xeon).", "a core hole of a slab in VASP, in PBEsol and then r²SCAN and then HSE06, 6 runs (149 atoms): 2,194 to 3,565 s each on 16 vCPUs (AMD EPYC, Intel Xeon)."]}